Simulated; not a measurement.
{"formula": "K2ReBr5Cl", "space_group": "I4mm", "property": "magnetic ground state among collinear orders", "method": {"name": "r²SCAN+rVV10", "program": "dft", "known_error": "On insulators without a U in our tests, it told rightly whether a magnet has a net moment or is an antiferromagnet in 124 of 135, missed measured ordered moments by 0.4 μB on average, and gave an order to 9 of 22 that really have none. Its competing phases and elements may have used any of our builds. Put on one zero, their energies agreed within 0.13 meV per atom in nine of ten, but about one magnetic run in fifty ended in another state."}, "notes": ["The moments are spins alone, and a site's is that within a sphere whose radius is about 0.4 of its atom's shortest bond. That holds only a third to three quarters of a 4d or 5d ion's spin.", "A label such as Br1 counts that element's sites, in the structure's order.", "The values with spin–orbit coupling rest on a further run, with no atom moved and the spins started along c. All the others leave it out.", "Without a U, the gap in r²SCAN+rVV10 of a compound with moments on an open d shell can be several times too narrow.", "With spin–orbit coupling a gap in r²SCAN+rVV10 is usually too narrow, so it needn't be nearer the real one than the gap without.", "The magnetic orders were compared without spin–orbit coupling, which is strong on Re, and can change which is lowest."], "caution": "Some of these results are doubtful; see the notes after them.", "values": {"magnetic_order": "antiferromagnetic", "kind_of_order_is_decided_in_this_method": true, "net_moment_μB_per_formula_unit": 0.0, "site_moments_μB": {"Re": [1.81, -1.81], "Br1": [0.04, -0.04], "Br2": [0.03, -0.03], "Cl": [0.06, -0.06]}, "with_spin_orbit": {"sizes_of_spin_moments_μB": {"Re": 1.77}}, "without_it_on_the_same_k_points": {"sizes_of_spin_moments_μB": {"Re": 1.81}}, "list_of_orders": [{"order": "the ground state's order (spins opposed in half of the Re–Re pairs at 7.20 Å and all at 7.28 Å)", "energy_meV_per_magnetic_atom": -21}, {"order": "spins opposed in all of the Re–Re pairs at 7.20 Å and none at 7.28 Å", "energy_meV_per_magnetic_atom": -19.6}, {"order": "spins opposed in half of the Re–Re pairs at 7.20 Å and half at 7.28 Å", "energy_meV_per_magnetic_atom": -15.5}, {"order": "parallel spins", "energy_meV_per_magnetic_atom": 0}]}, "structure": {"cell": {"a": 7.276, "c": 10.074}, "sites": [["K", "4b", 0, 0.5, 0], ["Re", "2a", 0, 0, 0.2484], ["Br", "2a", 0, 0, 0.4968], ["Br", "8c", 0.2443, 0.2443, 0.2499], ["Cl", "2a", 0, 0, 0.0139]], "relaxed_in": "r²SCAN+rVV10", "starting_structure": "a calculated one from the Alexandria database"}, "ground_state": {"method": "r²SCAN+rVV10", "program": "dft", "energy_above_hull_meV_per_atom": 6}, "notes_on_the_results": {"notes": ["By their coarse meshes of k-points, the list's energies can be several meV off.", "Spins are opposed in half of the Re–Re pairs at 7.20 Å and in all at 7.28 Å. The spins form alternating (110) layers, 5.1 Å apart. With its spins parallel, the net moment is 3.00 μB per formula unit, which counts the spin outside the spheres too.", "This is the lowest state found from five collinear starts. The list's distances and energies, per Re, are from rougher runs with fewer k-points, on the structure relaxed from parallel spins. With the full k-points, and relaxed only where that promised a gain, this state lies 21 meV per Re below parallel spins. Relaxing this order promised next to no gain, so its structure is the one to which the parallel start relaxed. The list leaves out the state without moments, which lies at +1236."]}}